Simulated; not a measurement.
{"molecule": "Mo(EtCp)2", "what": "How bis(ethylcyclopentadienyl)molybdenum ionises, takes up an electron and breaks into ions, in the gas", "formula": "C14H18Mo", "ligands": {"EtCp": "ethylcyclopentadienyl"}, "about": "Each species is calculated as one molecule in vacuum, in its lowest form found. Molecules are chosen to fill series, and some have never been made.", "series": ["The ions of M(EtCp)2, in the gas", "The ions of MoX2, in the gas", "The ions of Mo(EtCp)2Hₙ, in the gas", "The ions of Mo(EtCp)₂₋ₙHₙ, in the gas", "Ions by the loss of EtCp from M(EtCp)2, in the gas", "Ions by the loss of X from MoX2, in the gas", "Ions by the loss of EtCp from Mo(EtCp)2Hₙ, in the gas"], "method": {"program": "PySCF 2.15.1, with density fitting. Our own code converges most of its orbitals, by direct minimisation, moves the atoms, and does some of its sums in a faster order.", "structures": "Relaxed in ωB97X-D3(BJ) and def2-TZVP (def2-SVP on C and H past 12 atoms), with core potentials beyond Kr, and with diffuse s and p functions for an anion. Differences of its forces gave the harmonic vibrations. Hirshfeld's charges and spins rest on spherical, spin-restricted Hartree–Fock atoms in their ground configurations, with fractional fillings.", "search": "A neutral's shapes, conformers and spins were searched with the learned potential OrbMol-v2, and then with DFT. Each ion was relaxed in its likely spins, first in def2-SVP, from the neutral's structure, from forms that the potential proposed and, with up to 8 atoms, from stretched and bent ones. It's the lowest form that any start reached, even if its bonds changed. Other isomers weren't searched for, and may lie lower.", "energies": "Differences of single points on those structures, with all electrons and scalar relativity (X2C), in x2c-TZVPPall with diffuse s, p and d functions (on H, x2c-TZVPall with a diffuse s). Each electronic state is the lowest found in ωB97X-D3(BJ), and the other methods start from it. Open shells are unrestricted, and so is a singlet where that was found to lower it. The main method is ωB97M-V, whose VV10 term is added after convergence, and B2GP-PLYP is a double hybrid. Each species has the spin that is lowest in ωB97M-V, unless all three other functionals put another lower. PBE0, and r²SCAN more so, tend to spread a hole or an extra electron too widely, which makes such ions too stable. An anion counts only if it holds its electron, in ωB97M-V and at its own structure, since the energy of one that doesn't depends on the basis.", "shared_terms": "Every method's value includes the same spin–orbit shift, from two-component X2C with Boettger's screening, in a split-valence basis, with 30% exact and 70% non-collinear Slater exchange, whose spin part is scaled where a transition metal's spin would otherwise change. In tests that scaling itself lowered a state by up to 0.14 eV (2% of an ionisation energy), and which states had it isn't recorded. The shift can also miss much of a degenerate level's lowering, which matters most in small radicals of heavy metals. Adiabatic values and thresholds are for 0 K, with the same unscaled zero-point energies. Vertical ones have none. An affinity is positive where the anion lies below the neutral.", "neutrals_whose_search_was_refined_in_PBE0-D3(BJ)_in_dft": ["Mo(EtCp)2", "EtCp"]}, "checks_against_measurements": ["On 24 measured vertical ionisation energies of transition metals' compounds (d⁰ and d¹⁰ halides and oxides, metallocenes and two carbonyls), ωB97M-V is off by a mean of 0.22 eV (2.3%), which passes the limit of 5% that was set beforehand, as do its trends. Its mean signed error is -0.7%, and its largest is 0.64 eV. Its differences between related molecules are 32% off, and 27 of the 30 that are clearly not zero have the right sign. The other methods' mean errors are PBE0-D3(BJ) 3.5% on 24, r²SCAN-D4 4.2% on 24, B2GP-PLYP-D3(BJ) 4.2% on 24, CCSD(T) 1.6% on 16.", "On 23 measured adiabatic ionisation energies of transition metals' compounds (small oxides, carbonyls, Cp compounds and three monofluorides), ωB97M-V is off by a mean of 0.22 eV (2.9%), which passes the limit of 5% that was set beforehand, as do its trends. Its mean signed error is -1.8%, and its largest is 0.68 eV. Its differences between related molecules are 16% off, and 37 of the 38 that are clearly not zero have the right sign. The other methods' mean errors are PBE0-D3(BJ) 2.4% on 23, r²SCAN-D4 2.7% on 23, B2GP-PLYP-D3(BJ) 7.1% on 23, CCSD(T) 1.7% on 14.", "On 36 measured adiabatic electron affinities of transition metals' compounds (mostly oxides and carbonyls, with only two halides), ωB97M-V is off by a mean of 0.20 eV (9.8%), which passes the limit of 12% that was set beforehand, as do its trends. Its mean signed error is -5.6%, and its largest is 0.82 eV. Its differences between related molecules are 32% off, and 71 of the 72 that are clearly not zero have the right sign. The other methods' mean errors are PBE0-D3(BJ) 9.5% on 36, r²SCAN-D4 10.7% on 36, B2GP-PLYP-D3(BJ) 18.5% on 36, CCSD(T) 4.9% on 30.", "On 14 measured vertical detachment energies (two thirds of them of metal halides' closed-shell anions), ωB97M-V is off by a mean of 0.13 eV (2.7%), but that is too few to judge. It gave no value for 1 more. Its mean signed error is -2.0%, and its largest is 0.22 eV. Its differences between related molecules are 17% off, and 5 of the 5 that are clearly not zero have the right sign. The other methods' mean errors are PBE0-D3(BJ) 11.1% on 14, r²SCAN-D4 15.0% on 14, B2GP-PLYP-D3(BJ) 5.4% on 14, CCSD(T) 1.2% on 14.", "On 16 measured thresholds of dissociative ionisation (of halomethanes, three hydrides and three carbonyls), ωB97M-V is off by a mean of 0.25 eV (2.1%), which passes the limit of 3% that was set beforehand, as do its trends. It had no case like this one, so this counts as unchecked.", "Vertical affinities and the other thresholds have no check of their own."], "check_of_the_search": "120 of these molecules, of up to 25 atoms, were drawn at random and calculated again from other starts, with twice the search. Of 63 main-group ones, 59 kept their ionisation energies and adiabatic affinity within 0.05 eV (about 0.5% of an ionisation energy), and in 1 a value changed by over 0.2 eV or only one search found the ion. Of 57 with a transition metal, 54 kept their ionisation energies and adiabatic affinity within 0.05 eV (about 0.5% of an ionisation energy), and in none a value changed by over 0.2 eV or only one search found the ion.", "check_in_a_second_code": "Psi4 1.11 repeated ωB97M-V's single points for 56 small molecules drawn at random, from its own first guess and with no search for the electronic state. Of 99 adiabatic ionisation energies and affinities, 88 agree within 0.02 eV (about 0.2% of an ionisation energy, or 1% of an affinity), and 9 differ by over 0.1 eV. In 8 of those Psi4's total energies are the higher, as they would be if it stopped in a higher state. The median difference is 0.3 meV. ", "doubts": ["Some of these results are doubtful; see the notes after them."], "ionisation": {"vertical_ionisation_energy": {"eV": {"ωB97M-V": 5.77, "PBE0-D3(BJ)": 5.69, "r²SCAN-D4": 5.75, "B2GP-PLYP-D3(BJ)": 5.82}, "agreement": "They agree on its sign, and span 0.13 eV (2% of ωB97M-V's).", "of_which_eV": {"spin–orbit": 0.0}}, "adiabatic_ionisation_energy": {"eV": {"ωB97M-V": 5.65, "PBE0-D3(BJ)": 5.59, "r²SCAN-D4": 5.63, "B2GP-PLYP-D3(BJ)": 5.7}, "agreement": "They agree on its sign, and span 0.11 eV (2% of ωB97M-V's).", "of_which_eV": {"zero-point": 0.05, "spin–orbit": 0.0}}, "the_ion's_relaxation_from_the_neutral's_structure_in_ωB97M-V_eV": -0.16, "the_orbital_that_is_emptied_in_ωB97M-V": {"percent_on": {"Mo 4d": 80, "C 2p": 19}, "rms_radius_Å": 1.6, "without_that_electron_it_is_a": "quartet"}}, "attachment": {"vertical_electron_affinity": {"eV": {"ωB97M-V": 0.32, "PBE0-D3(BJ)": 0.27, "r²SCAN-D4": 0.32, "B2GP-PLYP-D3(BJ)": 0.45}, "agreement": "They agree on its sign, and span 0.18 eV (56% of ωB97M-V's).", "of_which_eV": {"spin–orbit": 0.0}}, "adiabatic_electron_affinity": {"eV": {"ωB97M-V": 0.47, "PBE0-D3(BJ)": 0.5, "r²SCAN-D4": 0.53, "B2GP-PLYP-D3(BJ)": 0.79}, "agreement": "They agree on its sign, and span 0.32 eV (68% of ωB97M-V's).", "of_which_eV": {"zero-point": 0.12, "spin–orbit": 0.0}}, "anion's_vertical_detachment_energy": {"eV": {"ωB97M-V": 0.6, "PBE0-D3(BJ)": 0.62, "r²SCAN-D4": 0.66, "B2GP-PLYP-D3(BJ)": 0.9}, "agreement": "They agree on its sign, and span 0.30 eV (50% of ωB97M-V's).", "of_which_eV": {"spin–orbit": -0.01}}, "the_ion's_relaxation_from_the_neutral's_structure_in_ωB97M-V_eV": -0.03, "the_extra_electron's_orbital_in_the_relaxed_anion_in_ωB97M-V": {"percent_on": {"Mo 4d": 73, "C 2p": 25}, "rms_radius_Å": 1.8, "without_that_electron_it_is_a": "triplet"}}, "breaking": {"a_threshold_is": "The least energy that an electron has to bring, for two parts at rest in their lowest forms. An ion can appear later than that, since no barrier or rate of breaking is calculated, and attachment happens only at the molecule's resonances, which aren't calculated either. A negative threshold means that the step gives out energy. To break a bond into neutrals or an ion pair, an electron usually has to excite the molecule first, which can take several eV more than the energy given. Only the breaks that are listed were calculated, and another, such as one within a ligand or the loss of H2 or HX, may need less.", "breaks": [{"parts": [{"species": "Mo(EtCp)", "name": "(ethylcyclopentadienyl)molybdenum", "spins": {"Mo(EtCp)": "sextet", "Mo(EtCp)⁺": "triplet", "Mo(EtCp)⁻": "septet"}, "in_ωB97M-V_eV": {"adiabatic ionisation energy, to Mo(EtCp)⁺ (rearranged)": 5.49, "adiabatic electron affinity": 0.96}, "notes": ["Mo(EtCp)⁺ has 1 new Mo–C contact at a bonding distance (2.55 Å)."]}, {"species": "EtCp", "name": "ethylcyclopentadienyl radical", "spins": {"EtCp": "doublet", "EtCp⁺": "triplet", "EtCp⁻": "singlet"}, "in_ωB97M-V_eV": {"adiabatic ionisation energy": 7.92, "adiabatic electron affinity": 1.67}}], "thresholds": [{"bond dissociation energy at 0 K": "Mo(EtCp)2 → Mo(EtCp) + EtCp", "eV": {"ωB97M-V": 5.56, "PBE0-D3(BJ)": 5.39, "r²SCAN-D4": 5.18, "B2GP-PLYP-D3(BJ)": 5.82}, "agreement": "They agree on its sign, and span 0.64 eV (12% of ωB97M-V's).", "of_which_eV": {"zero-point": -0.16, "spin–orbit": -0.01}}, {"dissociative ionisation": "e⁻ + Mo(EtCp)2 → Mo(EtCp)⁺ (rearranged) + EtCp + 2 e⁻", "eV": {"ωB97M-V": 11.04, "PBE0-D3(BJ)": 10.94, "r²SCAN-D4": 10.86, "B2GP-PLYP-D3(BJ)": 11.18}, "agreement": "They agree on its sign, and span 0.32 eV (3% of ωB97M-V's).", "of_which_eV": {"zero-point": -0.14, "spin–orbit": 0.0}, "dissociation_energy_of_Mo(EtCp)2⁺_into_these_in_ωB97M-V_eV": 5.39}, {"dissociative ionisation": "e⁻ + Mo(EtCp)2 → Mo(EtCp) + EtCp⁺ + 2 e⁻", "eV": {"ωB97M-V": 13.48, "PBE0-D3(BJ)": 13.21, "r²SCAN-D4": 12.93, "B2GP-PLYP-D3(BJ)": 13.62}, "agreement": "They agree on its sign, and span 0.69 eV (5% of ωB97M-V's).", "of_which_eV": {"zero-point": -0.14, "spin–orbit": -0.01}, "dissociation_energy_of_Mo(EtCp)2⁺_into_these_in_ωB97M-V_eV": 7.83}, {"dissociative attachment": "e⁻ + Mo(EtCp)2 → Mo(EtCp)⁻ + EtCp", "eV": {"ωB97M-V": 4.59, "PBE0-D3(BJ)": 4.43, "r²SCAN-D4": 4.12, "B2GP-PLYP-D3(BJ)": 4.87}, "agreement": "They agree on its sign, and span 0.75 eV (16% of ωB97M-V's).", "of_which_eV": {"zero-point": -0.2, "spin–orbit": 0.0}, "dissociation_energy_of_Mo(EtCp)2⁻_into_these_in_ωB97M-V_eV": 5.06}, {"dissociative attachment": "e⁻ + Mo(EtCp)2 → Mo(EtCp) + EtCp⁻", "eV": {"ωB97M-V": 3.89, "PBE0-D3(BJ)": 3.78, "r²SCAN-D4": 3.6, "B2GP-PLYP-D3(BJ)": 4.09}, "agreement": "They agree on its sign, and span 0.49 eV (13% of ωB97M-V's).", "of_which_eV": {"zero-point": -0.19, "spin–orbit": -0.01}, "dissociation_energy_of_Mo(EtCp)2⁻_into_these_in_ωB97M-V_eV": 4.36}, {"ion pair": "e⁻ + Mo(EtCp)2 → Mo(EtCp)⁺ (rearranged) + EtCp⁻ + e⁻", "eV": {"ωB97M-V": 9.38, "PBE0-D3(BJ)": 9.33, "r²SCAN-D4": 9.28, "B2GP-PLYP-D3(BJ)": 9.45}, "agreement": "They agree on its sign, and span 0.17 eV (2% of ωB97M-V's).", "of_which_eV": {"zero-point": -0.16, "spin–orbit": 0.0}}]}], "notes": ["In ωB97M-V the lowest dissociative ionisation here is e⁻ + Mo(EtCp)2 → Mo(EtCp)⁺ (rearranged) + EtCp + 2 e⁻, at 11.04 eV. It's the lowest in the other methods too.", "Of the thresholds given, the lowest whose ion keeps its own bonds is e⁻ + Mo(EtCp)2 → Mo(EtCp) + EtCp⁺ + 2 e⁻, at 13.48 eV.", "In ωB97M-V the lowest dissociative attachment here is e⁻ + Mo(EtCp)2 → Mo(EtCp) + EtCp⁻, at 3.89 eV. It's the lowest in the other methods too."]}, "structures": [{"species": "Mo(EtCp)2", "spin": "triplet", "⟨S²⟩_in_ωB97M-V": 2.01, "spins_relaxed": ["singlet", "triplet"], "electronic_energies_of_other_low_spins_over_this_one_eV": {"singlet": {"ωB97M-V": 0.26, "PBE0-D3(BJ)": 0.28, "r²SCAN-D4": 0.3, "B2GP-PLYP-D3(BJ)": 0.26, "note": "This is a mixture of spins (⟨S²⟩ is 1.00 in ωB97M-V), so the pure singlet's gap may differ much. It's probably about twice as large."}}, "in_ωB97X-D3(BJ)": {"parts": [{"part": "Mo", "count": 1, "Hirshfeld_charge_e": 0.36, "Hirshfeld_spin": 1.64}, {"part": "EtCp", "count": 2, "distances_Å": {"Mo–C": [2.237, 2.241, 2.297, 2.306, 2.354]}, "Hirshfeld_charge_e": -0.18, "Hirshfeld_spin": 0.18}], "angles_degrees": {"EtCp–Mo–EtCp": [176]}, "zero_point_energy_eV": 7.694, "atoms_Å": "Mo 0.000 0.000 0.000; C -1.031 1.579 -1.327; C -0.992 2.135 -0.017; C -2.172 2.572 0.813; C -3.413 1.695 0.651; C 0.377 2.235 0.368; C 1.194 1.754 -0.709; C 0.312 1.342 -1.767; H -1.933 1.376 -1.903; H -2.420 3.613 0.542; H -1.865 2.601 1.871; H -3.188 0.647 0.903; H -3.787 1.715 -0.384; H -4.229 2.042 1.305; H 0.733 2.634 1.318; H 2.283 1.763 -0.743; H 0.608 0.977 -2.749; C -0.894 -2.116 0.044; C -0.762 -1.726 1.408; C -1.887 -1.627 2.406; C -1.730 -0.496 3.421; C 0.618 -1.481 1.655; C 1.352 -1.729 0.449; C 0.409 -2.128 -0.559; H -1.832 -2.381 -0.444; H -2.836 -1.512 1.856; H -1.963 -2.591 2.940; H -1.638 0.477 2.913; H -0.830 -0.633 4.040; H -2.596 -0.451 4.100; H 1.048 -1.168 2.606; H 2.435 -1.684 0.338; H 0.643 -2.446 -1.574"}}, {"species": "Mo(EtCp)2⁺", "spin": "quartet", "⟨S²⟩_in_ωB97M-V": 3.77, "spins_relaxed": ["doublet", "quartet"], "electronic_energies_of_other_low_spins_over_this_one_eV": {"doublet": {"ωB97M-V": 0.29, "PBE0-D3(BJ)": 0.33, "r²SCAN-D4": 0.27, "B2GP-PLYP-D3(BJ)": 0.09}}, "starts_relaxed": {"by the learned potential": 56, "by DFT": 6}, "in_ωB97X-D3(BJ)": {"parts": [{"part": "Mo", "count": 1, "Hirshfeld_charge_e": 0.59, "Hirshfeld_spin": 2.57}, {"part": "EtCp", "count": 2, "distances_Å": {"Mo–C": [2.314, 2.314, 2.315, 2.32, 2.34]}, "Hirshfeld_charge_e": 0.21, "Hirshfeld_spin": 0.21}], "angles_degrees": {"EtCp–Mo–EtCp": [175]}, "zero_point_energy_eV": 7.746, "atoms_Å": "Mo 0.000 0.000 0.000; C -0.786 1.672 -1.393; C -0.980 2.124 -0.050; C -2.295 2.470 0.600; C -3.402 1.445 0.353; C 0.314 2.233 0.545; C 1.295 1.871 -0.426; C 0.614 1.527 -1.626; H -1.573 1.492 -2.126; H -2.606 3.456 0.215; H -2.130 2.606 1.680; H -3.126 0.456 0.756; H -3.617 1.327 -0.720; H -4.336 1.755 0.843; H 0.514 2.558 1.567; H 2.375 1.864 -0.276; H 1.078 1.210 -2.561; C -1.071 -2.056 0.060; C -0.720 -1.726 1.405; C -1.671 -1.540 2.558; C -1.357 -0.328 3.436; C 0.707 -1.652 1.457; C 1.226 -1.956 0.164; C 0.126 -2.203 -0.703; H -2.088 -2.191 -0.312; H -2.697 -1.474 2.163; H -1.639 -2.460 3.166; H -1.411 0.608 2.855; H -0.352 -0.395 3.880; H -2.078 -0.249 4.262; H 1.303 -1.426 2.342; H 2.281 -1.993 -0.111; H 0.185 -2.463 -1.760"}}, {"species": "Mo(EtCp)2⁻", "spin": "doublet", "⟨S²⟩_in_ωB97M-V": 0.76, "spins_relaxed": ["doublet", "quartet"], "starts_relaxed": {"by the learned potential": 36, "by DFT": 4}, "in_ωB97X-D3(BJ)": {"parts": [{"part": "Mo", "count": 1, "Hirshfeld_charge_e": 0.31, "Hirshfeld_spin": 0.83}, {"part": "EtCp", "count": 2, "distances_Å": {"Mo–C": [2.242, 2.247, 2.249, 2.251, 2.253]}, "Hirshfeld_charge_e": -0.65, "Hirshfeld_spin": 0.09}], "angles_degrees": {"EtCp–Mo–EtCp": [179]}, "zero_point_energy_eV": 7.57, "atoms_Å": "Mo 0.000 0.000 0.000; C -0.666 1.591 -1.440; C -0.929 2.038 -0.095; C -2.257 2.467 0.470; C -3.434 1.614 -0.005; C 0.343 2.147 0.575; C 1.378 1.750 -0.342; C 0.754 1.403 -1.591; H -1.412 1.438 -2.221; H -2.454 3.530 0.216; H -2.195 2.419 1.571; H -3.248 0.557 0.241; H -3.558 1.681 -1.099; H -4.383 1.936 0.461; H 0.488 2.502 1.597; H 2.450 1.747 -0.139; H 1.272 1.112 -2.506; C 1.009 -1.880 0.712; C 0.296 -2.164 -0.508; C 0.898 -2.736 -1.764; C 0.229 -2.245 -3.049; C -1.105 -1.940 -0.246; C -1.251 -1.501 1.118; C 0.060 -1.465 1.711; H 2.085 -1.992 0.853; H 1.968 -2.466 -1.786; H 0.857 -3.845 -1.735; H 0.263 -1.145 -3.086; H -0.832 -2.544 -3.084; H 0.724 -2.656 -3.946; H -1.921 -2.097 -0.952; H -2.191 -1.293 1.630; H 0.287 -1.207 2.746"}}], "notes_on_the_results": {"doubts": ["The methods disagree on the spin of EtCp⁺: the singlet is lower in ωB97M-V, by up to 0.08 eV. The relaxed EtCp⁺ is taken as the triplet in every method."]}, "run_times": ["ωB97X-D3(BJ) relaxations of a neutral species, with its vibrations, and its single points in four functionals and with spin–orbit coupling, and its ions at that structure, its Hartree–Fock orbitals and its dipole in small fields, in PySCF (33 atoms): 5,657 s on 16 vCPUs (AMD EPYC).", "search over the ions' shapes, conformers and spins, with the learned potential OrbMol-v2, 3 runs (16 to 33 atoms): 93 to 696 s each on 4 vCPUs (AMD EPYC, Intel Xeon).", "ωB97X-D3(BJ) relaxations of a cation, with its vibrations, and its single points in four functionals and with spin–orbit coupling, in PySCF (33 atoms): 6,595 s on 16 vCPUs (AMD EPYC).", "ωB97X-D3(BJ) relaxations of an anion, with its vibrations, and its single points in four functionals and with spin–orbit coupling, in PySCF (33 atoms): 9,791 s on 16 vCPUs (AMD EPYC).", "search over shapes, conformers and spins, with the learned potential OrbMol-v2 (17 atoms): 126 s on 4 vCPUs (AMD EPYC).", "ωB97X-D3(BJ) relaxations of a neutral species, with its vibrations, and its single points in four functionals and with spin–orbit coupling, and its ions at that structure, its Hartree–Fock orbitals and its dipole in small fields, in PySCF, 2 runs (16 to 17 atoms): 939 to 3,669 s each on 8 vCPUs (AMD EPYC).", "ωB97X-D3(BJ) relaxations of a cation, with its vibrations, and its single points in four functionals and with spin–orbit coupling, in PySCF, 2 runs (16 to 17 atoms): 622 to 2,298 s each on 8 vCPUs (AMD EPYC).", "ωB97X-D3(BJ) relaxations of an anion, with its vibrations, and its single points in four functionals and with spin–orbit coupling, in PySCF, 2 runs (16 to 17 atoms): 391 to 3,362 s each on 8 vCPUs (AMD EPYC, Intel Xeon)."]}